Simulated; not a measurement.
{"formula": "Cs3SbS3", "space_group": "P2_13", "property": "lattice thermal conductivity", "of": {"temperature_K": 300}, "method": {"name": "the phonons' Boltzmann equation with three-phonon, four-phonon and isotope scattering, and wave-like tunnelling between branches, on forces from r²SCAN+rVV10", "program": "The DFT code, phono3py 4.13 and FourPhonon 1.3, with our own scripts for the force constants", "known_error": "In our test of r²SCAN near 300 K on 7 crystals with such strongly damped phonons, it was typically a factor of 1.4 from the measured value, and mostly too low."}, "notes": ["The crystal is taken as perfectly ordered, and any mixing of its elements on one kind of site, as in a solid solution, would usually lower the conductivity, and greatly if their masses differ widely.", "The conductivity is a mean over directions, for the perfect lattice as it is at 0 K, whether or not that survives to this temperature.", "The force constants were fitted to the forces in 50 randomly displaced supercells, with Born charges found by perturbation theory with r²SCAN.", "The strongest bonds set the cubic forces' share, which says little of a loosely held atom.", "The carriers' medians are weighted by the heat that each mode carries, and that of the free path needn't be the product of the other two. These medians follow whichever modes still carry the heat, so more scattering can raise them.", "Branches are counted from the lowest at each wavevector.", "The phonons' mesh has 125 wavevectors, and a listed mode's share of the heat is that of all its equivalent wavevectors together. The modes nearest Γ also stand for the longer waves that the mesh misses, so their shares, and those of the lowest frequencies, depend on the mesh. The four-phonon rates are sampled at random, so the lifetime and share of a mode that is scattered mostly that way can be far off.", "Tunnelling between branches is in the conductivity, and is left out of the shares of the heat and of the medians.", "An element's sites are numbered in the order in which the structure lists them.", "Wavevectors q are in the reciprocal axes of the conventional cell.", "The values leave out spin–orbit coupling.", "The remaining notes are on the crystal's structure and ground state.", "The gap in r²SCAN+rVV10 is typically 20 to 30% too narrow, by our tests."], "caution": "Some of these results are doubtful; see the notes after them.", "values": {"conductivity_W_per_m_K": 0.21, "isotopically_pure_conductivity_W_per_m_K": 0.21, "conductivity_in_100_nm_grains_W_per_m_K": 0.2, "frequency_below_which_heat_is_carried_in_100_nm_grains_cm-1": {"50%": 17, "90%": 47}, "percent_of_heat_by_the_lowest_three_branches_in_100_nm_grains": 75, "lattice_thermal_diffusivity_mm2_per_s": 0.21, "isochoric_heat_capacity_MJ_per_m3_K": 1.04, "heat_carriers": {"median_free_path_nm": 9.2, "median_speed_km_per_s": 1.2, "median_lifetime_ps": 5.0, "percent_of_heat_capacity_that_carries_half_the_heat": 0.42}, "frequency_below_which_heat_is_carried_cm-1": {"50%": 16, "90%": 43}, "percent_of_heat_by_frequency_cm-1": {"0 to 10": 26, "10 to 20": 37, "20 to 30": 22, "30 to 40": 5, "40 to 50": 3, "50 to 60": 2, "60 to 70": 1, "70 to 80": 1, "over 80": 4}, "percent_of_heat_by_branch": {"1": 32, "2": 25, "3": 21, "4": 6, "5": 0, "6": 0, "7 to 84": 15}, "modes_that_carry_the_most_heat": [{"branch": 1, "at": "q = (1/5, 0, 0)", "equivalent_wavevectors": 6, "frequency_cm-1": 8, "speed_km_per_s": 1.2, "lifetime_ps": 29, "percent_of_heat": 13.2}, {"branch": 2, "at": "q = (1/5, 0, 0)", "equivalent_wavevectors": 6, "frequency_cm-1": 8, "speed_km_per_s": 1.2, "lifetime_ps": 25, "percent_of_heat": 12.4}, {"branch": 3, "at": "q = (1/5, 1/5, 0)", "equivalent_wavevectors": 12, "frequency_cm-1": 22, "speed_km_per_s": 1.9, "lifetime_ps": 5.0, "percent_of_heat": 9.7}, {"branch": 3, "at": "q = (1/5, 0, 0)", "equivalent_wavevectors": 6, "frequency_cm-1": 16, "speed_km_per_s": 2.2, "lifetime_ps": 5.6, "percent_of_heat": 8.7}, {"branch": 1, "at": "q = (1/5, 1/5, 0)", "equivalent_wavevectors": 12, "frequency_cm-1": 11, "speed_km_per_s": 1.1, "lifetime_ps": 11, "percent_of_heat": 7.7}, {"branch": 2, "at": "q = (1/5, 1/5, 0)", "equivalent_wavevectors": 12, "frequency_cm-1": 12, "speed_km_per_s": 1.2, "lifetime_ps": 4.1, "percent_of_heat": 3.3}, {"branch": 2, "at": "q = (2/5, 1/5, 1/5)", "equivalent_wavevectors": 24, "frequency_cm-1": 19, "speed_km_per_s": 0.9, "lifetime_ps": 3.3, "percent_of_heat": 2.2}, {"branch": 4, "at": "q = (1/5, 1/5, 1/5)", "equivalent_wavevectors": 8, "frequency_cm-1": 25, "speed_km_per_s": 1.3, "lifetime_ps": 3.9, "percent_of_heat": 2.2}], "heat_capacity_weighted_anharmonic_linewidth_percent_of_frequency": 7.6, "that_linewidth_without_four_phonon_scattering_percent": 5.0, "cubic_forces_at_classical_thermal_displacements_percent_of_harmonic": 25, "four_phonon_percent_of_heat_carrying_phonons_scattering": 19, "tunnelling_percent_of_conductivity": 51}, "structure": {"cell": {"a": 10.214}, "sites": [["Cs", "4a", 0.0595, 0.0595, 0.0595], ["Cs", "4a", 0.5636, 0.5636, 0.5636], ["Cs", "4a", 0.8197, 0.8197, 0.8197], ["Sb", "4a", 0.279, 0.279, 0.279], ["S", "12b", 0.0515, 0.2582, 0.3467]], "relaxed_in": "r²SCAN+rVV10", "starting_structure": "a calculated one from the Materials Project"}, "ground_state": {"method": "r²SCAN+rVV10", "program": "dft", "energy_above_hull_meV_per_atom": 0, "magnetic_order": "none"}, "notes_on_the_results": {"notes": ["The conductivity would be 14% higher without four-phonon scattering, and unchanged in the relaxation-time approximation.", "Our own correction for the longest sound waves, which phono3py's mesh samples poorly, gives 11% of the conductivity.", "The grains' walls are taken to scatter every phonon. The conductivity in grains includes 0.11 W/(m K) of tunnelling, which was calculated again with the walls' scattering added to the modes' widths.", "Tunnelling isn't calculated again for the mean values without four-phonon scattering and with one isotope of each element, but is held at 0.11 W/(m K).", "By the fitted force constants, the lowest optical mode at Γ is 27 cm⁻¹, with 48% of its kinetic energy on Cs (23% on Cs3 and 15% on Cs2), 34% on Sb and 17% on S; and the lowest mode of the waves that double the cell, at X, is 18 cm⁻¹, moving the atoms mostly across the wavevector, with 62% of its kinetic energy on Cs (25% on Cs2 and 18% on Cs1), 22% on Sb and 16% on S. Under 40 cm⁻¹ the fit can be off by tens of cm⁻¹, and can hide a weak instability. A mode can be low because its atoms are heavy, so these shares needn't show which atom is held most loosely.", "At 300 K its phonons are strongly damped. Heat then also shifts their frequencies, which is left out, and can change the value by a third or more.", "A separate calculation of its harmonic spectrum, by frozen waves, found no imaginary mode at its own wavevectors.", "The remaining notes are on the crystal's structure and ground state.", "Learned potentials relaxed some other structures of this formula and put them higher, and DFT didn't calculate them, so one may still be lower."]}, "run_times": {"this_property": ["Drawing of randomly displaced supercells: 2 s on 4 vCPUs (AMD EPYC).", "r²SCAN+rVV10 single point, 54 runs: from 18 s (84 atoms, 4 k-points) to 69 s (140 atoms, 4 k-points) on 16 vCPUs (AMD EPYC), summing to 32 min.", "r²SCAN DFPT permittivity and Born charges with their ground state (28 atoms, 3×3×3 k-mesh, further k-points of its own for the field's response): 33 s on 16 vCPUs (AMD EPYC).", "phono3py and FourPhonon, phonon Boltzmann transport with three-phonon scattering and randomly sampled four-phonon processes, after a fit of force constants to given forces (28 atoms, 125 three-phonon q-points): 2.5 min on 16 vCPUs (AMD EPYC).", "Together these used 9.3 vCPU-hours."]}}